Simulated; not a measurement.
{"formula": "PdGa", "space_group": "P2_13", "property": "plasma frequency and Fermi velocity", "method": {"name": "r²SCAN", "program": "The DFT code and BoltzTraP2 26.3.1", "known_error": "In our tests on 28 metals, its plasma frequencies missed the measured ones by 13% in the median and were mostly too high, most of all in the magnets Fe and FeSn, at 1.7 and 2.6 times the measured."}, "notes": ["BoltzTraP2 interpolated the bands from 121 irreducible k-points. The sums over the Fermi surface are at 300 K, without spin–orbit coupling. The plasma frequency is Drude's, unscreened. All electrons are taken to have one mean free path λ, which isn't calculated. Correlations that make electrons heavier are left out."], "caution": "The crystal's structure or ground state is in some doubt; see the notes after the results.", "structure": {"cell": {"a": 4.905}, "sites": [["Pd", "4a", 0.3581, 0.3581, 0.3581], ["Ga", "4a", 0.6571, 0.6571, 0.6571]], "relaxed_in": "r²SCAN", "starting_structure": "a measured one from the Crystallography Open Database"}, "values": {"plasma_frequency_eV": 4.69, "rms_fermi_velocity_1e5_m_per_s": 6.91, "resistivity_times_mean_free_path_1e-16_ohm_m2": 16.2}, "ground_state": {"method": "r²SCAN", "program": "dft", "energy_above_hull_meV_per_atom": 0, "magnetic_order": "none"}, "notes_on_the_results": {"notes": ["The remaining notes are on the crystal's structure and ground state.", "Learned potentials relaxed some other structures of this formula and put them higher, and DFT didn't calculate them, so one may still be lower."]}, "run_times": {"this_property": ["r²SCAN single point with band energies, 2 runs (8 atoms, 432 k-points): 16 s (bands at 48 k-points) and 21 s (bands at 121 k-points) on 4 vCPUs (AMD EPYC).", "r²SCAN single point with band energies (8 atoms, 432 k-points, bands at 320 k-points): 16 s on 16 vCPUs (AMD EPYC).", "BoltzTraP2, band interpolation and Boltzmann transport, 2 runs (8 atoms, 4 bands): 6 s (48 irreducible k-points) and 6 s (121 irreducible k-points) on 4 vCPUs (Intel Xeon).", "Together these used 7.5 vCPU-minutes."]}}